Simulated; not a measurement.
{"formula": "Zr6Co16Ge7", "space_group": "Fm-3m", "property": "vacancy", "of": {"defect": "Co vacancy", "site": ["Co", "32f", 0.1206, 0.1206, 0.1206], "charge": 0}, "method": {"name": "r²SCAN supercell, relaxed in a fixed cell", "program": "dft", "known_error": "In 25 pure metals the vacancy's energy was 0.3 eV from the measured one on average and up to 1.1 eV off; no alloy or metallic compound was checked, and of magnetic compounds only two oxides, whose O vacancies were 0.3 and 0.9 eV too high."}, "notes": ["It is in an antiferromagnetic supercell of 58 atoms that repeats every 8.2 Å.", "An element's sites are numbered in the order in which the structure lists them.", "The remaining notes are on the crystal's structure and ground state.", "r²SCAN puts the magnetic metals Cr, Fe and Co too low in energy beside many of their compounds, so one that has been made can seem unstable, most of all where that element is among its competing phases.", "r²SCAN can give a metal moments that are too large, or that the real one lacks, and can choose the wrong order."], "caution": "Some of these results are doubtful; see the notes after them.", "values": {"formation_energy_with_its_atom_put_in_its_element_eV": 1.06, "the_same_with_no_atom_moved_eV": 1.16, "element_as": "ferromagnetic fcc Co (space group Fm-3m, lower in r²SCAN than its usual form)", "change_of_net_moment_muB": 1.4}, "structure": {"cell": {"a": 11.574}, "sites": [["Zr", "24e", 0.2907, 0, 0], ["Co", "32f", 0.1206, 0.1206, 0.1206], ["Co", "32f", 0.3258, 0.3258, 0.3258], ["Ge", "4a", 0, 0, 0], ["Ge", "24d", 0, 0.25, 0.25]], "relaxed_in": "r²SCAN", "starting_structure": "a calculated one from the Materials Project"}, "ground_state": {"method": "r²SCAN", "program": "dft", "energy_above_hull_meV_per_atom": 37, "magnetic_order": "antiferromagnetic"}, "notes_on_the_results": {"notes": ["Of the sites that DFT relaxed, the cheapest is Co1.", "Relaxing moves the nearest atoms: 4 Ge by up to 0.11 Å inwards; 6 Co by 0.02 Å outwards on average; 3 Zr by 0.03 Å inwards on average.", "A learned potential (PET-OMat) gave DFT its first guesses, and found no other low minimum by pushing the atoms around this vacancy. Also relaxed: Co2, 0.26 eV higher (its largest move is Ge's 0.07 Å). That comparison is only on the relaxation's coarser k-points.", "The crystal lies above a mixture that has elemental Co, so Co's chemical potential in it may be above the element's, which would raise the energy by as much."]}, "run_times": {"this_property": ["The learned potential PET-OMat, relaxations of a supercell with a vacancy (57 atoms, 2 defect positions): 42 s on 16 vCPUs (Intel Xeon).", "r²SCAN relaxation in a fixed cell, 3 runs (25 k-points, spin-polarised): from 2.3 min (58 atoms, 4 steps) to 5.3 min (57 atoms, 5 steps) on 16 vCPUs (Intel Xeon), summing to 10 min.", "r²SCAN single point, 4 runs (spin-polarised): from 2.3 min (57 atoms, 25 k-points) to 16 min (57 atoms, 196 k-points) on 16 vCPUs (Intel Xeon), summing to 30 min.", "r²SCAN single point (29 atoms, 50 k-points, spin-polarised): 2.0 min on 4 vCPUs (Intel Xeon).", "Together these used 11 vCPU-hours.", "Its runs, timed or not, include those on the perfect crystal, but not any shared ones behind its element's energy."]}}